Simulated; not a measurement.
{"formula": "La3NiAlS7", "space_group": "P6_3", "property": "a calculation that gave no result", "of": {"calculation": "a search for hops corrected by DFT", "settings": {"ion": "S", "by": "interstitial", "charge": 0, "directions": 1}}, "method": {"name": "a search for hops corrected by DFT, for the crystal as relaxed in r²SCAN", "program": "UPET 0.3.1, and the DFT code"}, "notes": ["The remaining notes are on the crystal's structure and ground state.", "r²SCAN can choose the wrong magnetic order, or give one to a crystal that really has none."], "caution": "The crystal's structure or ground state is in some doubt; see the notes after the results.", "structure": {"cell": {"a": 10.134, "c": 6.13}, "sites": [["La", "6c", 0.1439, 0.3736, 0], ["Ni", "2a", 0, 0, 0.3053], ["Al", "2b", "1/3", "2/3", 0.4229], ["S", "2b", "1/3", "2/3", 0.7846], ["S", "6c", 0.0875, 0.2227, 0.5644], ["S", "6c", 0.0999, 0.579, 0.2793]], "relaxed_in": "r²SCAN", "starting_structure": "a calculated one from the Materials Project"}, "ground_state": {"method": "r²SCAN", "program": "dft", "energy_above_hull_meV_per_atom": 0, "magnetic_order": "antiferromagnetic"}, "notes_on_the_results": {"notes": ["No barrier is given for interstitial S in a neutral cell, since one candidate hop's saddle wasn't reached or wasn't sought, and the learned potential's rough energy halfway along it, 0.71 eV in this supercell, leaves open that this hop gives a lower path, once 0.56 eV is allowed for that energy's error. The search ran in the learned potential PET-OMat, in a supercell of 48 atoms that repeats every 10.1 Å, with the crystal's lattice held. The supercell is neutral, but its interstitial may pass charge to the crystal's bands, and a real one may be charged. As the potential relaxes it in this supercell, without DFT, the interstitial can rest in several forms. Form A is spread out, with 3 S atoms off their sites in place of 2, whose sites span 3.41 Å. Form B, which is 0.07 eV higher, is at (0.08, 0.36, 0.48), with 3 La at 2.85 to 3.10 Å, 1 Al at 3.00 Å, 1 S at 2.09 Å and 1 more S at 2.70 Å. Form C, which is 0.07 eV higher, is a pair of S atoms 2.04 Å apart that share one S2 site. Form D, which is 0.22 eV higher, is at (0.37, 0.17, 0.10), with 2 La at 2.80 Å, 1 Al at 2.84 Å and 1 S at 2.06 Å. Form E, which is 0.24 eV higher, is a pair of S atoms 2.05 Å apart that share one S2 site. Form F, which is 0.25 eV higher, is at (0.11, 0.19, 0.32), with 1 Ni at 2.20 Å, 3 La at 2.87 to 3.33 Å, 1 S at 2.08 Å and 1 more S at 2.70 Å. Form G, which is 0.34 eV higher, is at (0.02, 0.39, 0.28), with 2 La at 2.70 to 2.86 Å and 1 S at 2.06 Å. Form H is 0.39 eV higher. In r²SCAN, form C is the lowest, and form B is 0.10 eV higher and form A is 0.92 eV higher. Energies are counted from the interstitial's lowest form, and the potential's values, in the same supercell, are in brackets. Those values, all of the potential's other figures below and the lengths of the hops come from structures that the potential relaxed and DFT didn't. The potential's figures are counted from its own lowest form, which it puts 0.11 eV below the one that is lowest in r²SCAN. The interstitial's hop calculated in r²SCAN is one from form C to form C, in which 3 atoms move together, by 1.74, 1.20 and 0.87 Å, with its saddle at 0.48 eV (0.38). The potential's own energies, on structures that it relaxed and DFT didn't, give 0.38 eV in this supercell. Taken as they stand, DFT's give a path along c at 0.48 eV. That figure is at best an upper limit, and doesn't count as a value. For such a defect a potential can be much farther from DFT than for a simple ion in a salt. In the supercell the potential has 0.38 eV for the saddle that limits its own easiest path, and on the same structures, with no atom moved, a second potential, MACE-MPA-0, has 0.32 eV.", "The remaining notes are on the crystal's structure and ground state.", "Without a U, the gap in r²SCAN of a compound with moments on an open d shell can be several times too narrow."]}, "run_times": {"this_calculation": ["The learned potential PET-OMat, relaxations and nudged elastic bands for an interstitial's hops, then single points of the smaller cell in MACE-MPA-0 (49 atoms, at least 45 paths, minima and saddles relaxed again with 289 atoms): 3.9 h on 16 vCPUs (AMD EPYC).", "The learned potential PET-OMat, finite-difference Hessian to precondition DFT's steps, 4 runs (49 atoms): 18 to 19 s each on 4 vCPUs (Intel Xeon), summing to 75 s.", "r²SCAN single point, 20 runs (49 atoms, 1 k-point, spin-polarised): 28 to 56 s each on 4 vCPUs (AMD EPYC), summing to 14 min.", "Together these used 64 vCPU-hours."]}}